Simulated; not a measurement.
{"formula": "Fe2Co2Pt3", "space_group": "Cmmm", "property": "optical response and colour of a metal", "method": {"name": "r²SCAN", "program": "dft", "known_error": "In our tests on 21 metals, its reflectance near 633 nm missed the measured one by 4 percentage points in the median, but by 19 to 28 in copper, TiN and AuAl₂, and in an earlier test by 38 in VN."}, "notes": ["The spectrum is that of independent particles, without local fields or spin–orbit coupling. The free electrons' damping isn't calculated, but taken as 0.1 eV. The transitions between bands are smeared by 0.1 eV, and their lifetimes, which would smooth peaks and dips, are left out.", "A reflectance is a flat surface's at normal incidence, and the colour is that of its mirror reflection in daylight. They and ε are means over polarisations. The film is free-standing and has that mean ε, and the sunlight is AM1.5G. The sphere is far smaller than the wavelength, and a value for a range is a mean over photon energy.", "These are the figures of the magnetic order that is given, and can change much with that order. The plasma energy and colour can be far off if the moments are false.", "The lowest plasmon is taken as the first energy at which ε₁ rises through zero with an ε₂ under 2, or under 5 if that zero is sharp.", "The remaining notes are on the crystal's structure and ground state.", "r²SCAN puts the magnetic metals Cr, Fe and Co too low in energy beside many of their compounds, so one that has been made can seem unstable, most of all where that element is among its competing phases.", "r²SCAN can give a metal moments that are too large, or that the real one lacks, and can choose the wrong order."], "structure": {"cell": {"a": 3.941, "b": 17.749, "c": 2.671}, "sites": [["Fe", "4i", 0, 0.0755, 0], ["Co", "4i", 0, 0.2154, 0], ["Pt", "2c", 0.5, 0, 0.5], ["Pt", "4j", 0, 0.347, 0.5]], "relaxed_in": "r²SCAN", "starting_structure": "a calculated one from the Alexandria database"}, "values": {"unscreened_plasma_energy_of_free_electrons_eV": 5.35, "least_unscreened_plasma_energy_over_polarisations_eV": 4.57, "polarisation_of_plasmon_and_onset": "along c", "lowest_plasmon_eV": null, "interband_onset_eV": null, "reflectance_percent": {"450 nm": 62, "550 nm": 63, "633 nm": 63, "650 nm": 63}, "permittivity_at_633_nm": {"ε1": -4.7, "ε2": 31}, "interband_ε2": {"0.5 eV": 42, "0.75 eV": 42, "1 eV": 42, "1.25 eV": 40, "1.5 eV": 35, "2 eV": 30, "3 eV": 16, "5 eV": 6.5}, "plasmonic_quality_−ε1/ε2_at_633_nm": 0.15, "colour_CIELAB": {"L*": 83, "a*": 0, "b*": 1, "C*": 1}, "sunlight_absorbed_by_an_opaque_piece_percent": 35, "daylight_through_a_10_nm_film_percent": 15, "width_of_hyperbolic_range_eV": 0.0, "absorption_of_a_small_sphere_in_water_um2_per_um3": {"400 to 700 nm": 11, "700 to 1350 nm": 3.8}, "mean_interband_ε2_from_800_to_2500_nm": 40}, "ground_state": {"method": "r²SCAN", "program": "dft", "energy_above_hull_meV_per_atom": 64, "magnetic_order": "ferromagnetic"}, "notes_on_the_results": {"notes": ["The free electrons' plasma energy is 5.35 eV (5.2 along a, 4.6 along b and 6.1 along c). The plasmon is given for light polarised along c, where the crystal conducts best. That polarisation's ε₁ first rises through zero at 1.02 eV, but with an ε₂ of 38 that is too damped to count as a plasmon. That polarisation has no plasmon up to 24 eV.", "For light polarised along c, the ε₂ of the transitions between bands is already over 1 at 0.3 eV, the lowest energy that is looked at, so no onset is given.", "At 633 nm, depending on the polarisation, it reflects 61% along a, 67% along b and 61% along c, a contrast of 6 points.", "The absorption of a small sphere of it in water has no strong, clear peak between 0.5 and 5 eV, but rises to 82 μm² per μm³ by 5 eV. The sphere's plasmon needs ε₁ near −3.5 and a small ε₂.", "From 1.03 eV to 1.59 eV, ε₁ is negative for one polarisation and positive for another, and that is the widest of several such stretches. But to count as hyperbolic it has to be larger in size than ε₂ in both, and no such range is 0.05 eV wide. Within that stretch it comes nearest at 1.44 eV, where ε is −2.5 + 35i along a, 2.3 + 42i along b and −5.0 + 34i along c."]}, "run_times": {"this_property": ["r²SCAN single point with independent-particle optics (7 atoms, 1,040 k-points, 520-point k-mesh for the optics, 135 bands, k·p interpolation between the k-points, spin-polarised): 78 s on 16 vCPUs (AMD EPYC)."]}}